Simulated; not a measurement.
{"formula": "Na2SrV4O12", "space_group": "P4/nbm", "property": "dielectric response", "method": {"name": "r²SCAN perturbation theory, at 0 K", "program": "dft", "known_error": "In our tests against measurements, in r²SCAN, electronic permittivities under 5, in transition metals' compounds, were typically 10% off (4 crystals), and static ones under 20 were 4% off (85, mostly measured at room temperature)."}, "notes": ["The indices and the reflectance, at normal incidence, hold well below the gap and above the vibrations, and the polarisability is by Clausius and Mossotti's relation. A single permittivity is a mean over directions, and the single index and the reflectance follow from the mean electronic permittivity. The principal indices are listed lowest first, and the birefringence is their spread.", "Tensors have x along a and y in the plane of a and b, and a Born tensor is that of the atom at its site's listed position, with a row for each direction of the field. An element's sites are numbered in the structure's order.", "The listed frequencies are harmonic, at Γ and transverse, with each degenerate set given once. Stability away from Γ wasn't calculated.", "The remaining notes are on the crystal's structure and ground state.", "In a chromate or an alkali metal's vanadate, the gap in r²SCAN can be too wide, as four were by 15 to 23% in our tests."], "values": {"static_permittivity": 7.76, "electronic_permittivity": 3.28, "ionic_permittivity": 4.48, "refractive_index": 1.81, "principal_refractive_indices": [1.706, 1.862, 1.862], "birefringence": 0.156, "reflectance_below_the_gap": 0.083, "electronic_polarisability_Å3_per_formula_unit": 28.6, "static_permittivity_tensor": [[8.15, 0, 0], [0, 8.15, 0], [0, 0, 6.98]], "electronic_permittivity_tensor": [[3.47, 0, 0], [0, 3.47, 0], [0, 0, 2.91]], "born_charges_e": [{"site": "Na", "mean": 1.23, "tensor": [[1.12, -0.28, -0.16], [-0.28, 1.12, 0.16], [-0.05, 0.05, 1.43]]}, {"site": "Sr", "mean": 3.18, "tensor": [[3.21, 0, 0], [0, 3.21, 0], [0, 0, 3.13]]}, {"site": "V", "mean": 3.64, "tensor": [[4.07, 0, 0], [0, 4.17, 0.41], [0, -0.66, 2.69]]}, {"site": "O1", "mean": -1.85, "tensor": [[-2.45, -1.67, -0.14], [-1.67, -2.45, 0.14], [-0.07, 0.07, -0.64]]}, {"site": "O2", "mean": -1.6, "tensor": [[-1.66, 0.59, 1.08], [0.59, -1.37, -0.56], [0.94, -0.55, -1.78]]}], "infrared_active_frequencies_cm-1": [80, 95, 99, 110, 110, 146, 165, 165, 191, 192, 211, 217, 234, 250, 290, 337, 366, 372, 568, 611, 791, 925, 929, 952], "permittivity_that_each_adds": [0.03, 0.08, 0.0, 0.25, 0.35, 0.78, 0.65, 0.26, 0.1, 0.19, 0.03, 0.07, 0.29, 0.03, 0.0, 0.24, 0.01, 0.03, 0.07, 0.01, 0.74, 0.07, 0.18, 0.03], "other_optical_frequencies_cm-1": [47, 77, 89, 96, 113, 114, 117, 123, 123, 127, 128, 133, 143, 168, 180, 186, 187, 189, 189, 208, 215, 240, 254, 255, 257, 265, 267, 273, 273, 292, 297, 336, 341, 348, 350, 364, 367, 375, 378, 379, 386, 529, 535, 571, 625, 645, 645, 796, 801, 889, 915, 919, 927, 944, 946, 955, 970, 985, 986], "highest_polar_longitudinal_frequency_cm-1": 1014}, "structure": {"origin_choice": 2, "cell": {"a": 10.561, "c": 4.97}, "sites": [["Na", "4e", 0, 0, 0], ["Sr", "2a", 0.25, 0.25, 0], ["V", "8l", 0.5332, 0.25, 0.5], ["O", "8m", 0.1326, 0.8674, 0.3451], ["O", "16n", 0.0529, 0.1818, 0.2651]], "relaxed_in": "r²SCAN", "starting_structure": "a measured one from the Crystallography Open Database"}, "ground_state": {"method": "r²SCAN", "program": "dft", "energy_above_hull_meV_per_atom": 0, "magnetic_order": "none"}, "notes_on_the_results": {"notes": ["Of the 4.48 that the ions add to the mean permittivity, 0.78 comes from the vibration at 146 cm⁻¹ (kinetic energy 46% Sr, 29% Na, 15% O and 10% V), 0.74 from that at 791 cm⁻¹ (78% O and 21% V) and 0.65 from that at 165 cm⁻¹ (58% O, 25% Na and 12% Sr). The lowest vibration that adds 0.1 or more is at 110 cm⁻¹ (48% Sr, 25% Na and 20% O), and adds 0.25. The polar vibrations' mean frequency, weighted by what each adds and taken over inverse squares, is 173 cm⁻¹.", "The lowest optical vibration's kinetic energy is 59% O, 25% V and 16% Sr, and the highest one's 79% O and 21% V.", "The structure's symmetry forbids piezoelectricity."]}, "run_times": {"this_property": ["r²SCAN DFPT Γ-point phonons, permittivity and Born charges with their ground state (38 atoms, 24 k-points, further k-points of its own for the field's response): 1.9 min on 16 vCPUs (AMD EPYC)."]}}